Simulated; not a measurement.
{"material": "amorphous Mg₀.₆Zr₀.₄O₁.₄ on monolayer MoS₂", "family": "amorphous insulators on monolayer channels", "design": {"channel": "MoS2", "host": "Mg", "guest": "Zr", "share": 0.4, "nitrogen": 0}, "what": "one periodic stack of amorphous Mg₀.₆Zr₀.₄O₁.₄ and monolayer MoS₂, with two interfaces", "formula": "Mg31Mo12Zr21H8O77S24", "method": "A stack is periodic, with one perfect trigonal prismatic sheet of 12 formula units between the two faces of a film of the insulator. The film was melted and quenched alone by the learned potential PET-MAD, with every mass set to 25 u, and four hydrogens on each face, which extra anions balance (two H₂O in an oxide). Restraints kept it within 21 Å, the anions apart, and each hydrogen on an anion near its face. That potential, with D3's dispersion, laid the sheet on the film and set the stack's height. Then r²SCAN+rVV10 relaxed its atoms for up to about eight steps at Γ, and r²SCAN at one other k-point lined up the sheet and the film's middle by the potentials at their atoms. The insulator's edges are medians over 6 cells of the glass alone, which PET-MAD quenched and r²SCAN relaxed. They are from PBE0 with 1/ε∞ of exact exchange, in one snapshot of PET-MAD's zero-point and 300 K vibrations. The sheet is cut from the 2H crystal, as r²SCAN+rVV10 relaxes that. Its edges are the free sheet's in HSE06, each moved as spin–orbit coupling moves r²SCAN's. The code is our DFT code, but for the crystal, the spin–orbit shifts and the glass's ε∞, which are VASP's.", "check_against_measurements": {"summary": "This method failed its check, against 20 barriers for holes by photoemission on MoS₂ and WS₂ of one or more layers. A change of insulator was 1.31 eV off (root mean square), where 0.5 was allowed and predicting no change gives 1.28. The values were 1.0 eV off, and the worst, one each of TiO₂ and ZnO, 2.5 eV. Three changes of channel on silica were 0.95 eV off, against 0.57. Six conduction edges by internal photoemission were from 0.4 eV too low to 1.4 eV too high. These figures are from before hydrogen was tethered to the anions in the melt. The channel's gap, which the barrier for electrons subtracts, is unchecked, as are the density, the permittivity and the bonds.", "properties": {}}, "caveats": ["The barriers rest on the dipoles of the film's faces, which the potential and the assumed amount of hydrogen set, and the standard errors leave that out. The potential feels no long-range field, and nothing keeps a film unpolarised. So a stack's barriers are for the film's middle, between faces whose own can differ by 2 eV. An insulator that is grown on a sheet may meet it quite differently, and its screening of the sheet's gap isn't included.", "A stack has a gap if r²SCAN gives it over 0.3 eV at its one k-point. The others are averaged in, and the mean is unsound if they are the majority.", "By our own rule, a cell is partly crystallised if its cations' strongest Bragg peak is over half a perfect crystal's. Glassy ones have 0.15 to 0.4 of it, and some lie between.", "The hybrid's gaps of these glasses can miss those of real films by about 2 eV either way. Silica's is 9.9 eV against a measured 8.9 (Afanas'ev and Stesmans, 2000).", "The quick quench leaves defects in some films, such as molecules of water, or silicon with under four anions."], "this_stack": {"electron_barrier_ev": 2.938, "hole_barrier_ev": 0.991, "r2scan_gap_at_one_k_point_ev": 1.838}, "mean_of_all_stacks": {"electron_barrier_ev": 2.899, "hole_barrier_ev": 1.03, "percent_with_a_gap": 100.0}, "partly_crystallised": false, "strongest_bragg_peak_of_the_cations": 0.285, "closest_pair_across_without_hydrogen": {"atoms": "S–O", "angstrom": 3.07}, "hydrogens_on_no_anion": 0, "quench_ps": 14.7, "structure_from_learned_potential": {"lattice_angstrom": [[11.0, 0.0, 0.0], [-5.5, 9.526, 0.0], [0.0, 0.0, 25.09]], "sites_fractional": [["Mo", 0.1623, 0.6526, 0.0585], ["S", 0.8292, 0.3172, 0.9952], ["S", 0.8266, 0.3173, 0.1194], ["Mo", 0.3276, 0.9836, 0.057], ["S", 0.9967, 0.6512, 0.9958], ["S", 0.9938, 0.6507, 0.1197], ["Mo", 0.1613, 0.151, 0.0574], ["S", 0.8283, 0.8184, 0.9958], ["S", 0.8281, 0.8181, 0.119], ["Mo", 0.3298, 0.4849, 0.0582], ["S", 0.995, 0.1514, 0.9957], ["S", 0.995, 0.1507, 0.1197], ["Mo", 0.4949, 0.818, 0.0576], ["S", 0.1634, 0.4862, 0.9982], ["S", 0.1622, 0.4849, 0.1201], ["Mo", 0.4934, 0.3161, 0.0561], ["S", 0.1615, 0.9849, 0.9953], ["S", 0.1621, 0.9851, 0.1192], ["Mo", 0.6608, 0.6509, 0.057], ["S", 0.3266, 0.3181, 0.9952], ["S", 0.3287, 0.317, 0.1193], ["Mo", 0.8282, 0.9851, 0.0574], ["S", 0.4941, 0.6512, 0.9956], ["S", 0.4959, 0.652, 0.1197], ["Mo", 0.6616, 0.1503, 0.0569], ["S", 0.3278, 0.817, 0.9957], ["S", 0.3291, 0.8195, 0.1198], ["Mo", 0.8289, 0.4838, 0.0568], ["S", 0.4944, 0.1496, 0.9948], ["S", 0.4942, 0.1498, 0.1179], ["Mo", 0.9955, 0.8178, 0.0574], ["S", 0.6621, 0.4846, 0.9947], ["S", 0.6602, 0.4818, 0.1177], ["Mo", 0.9945, 0.317, 0.0581], ["S", 0.6614, 0.9837, 0.9954], ["S", 0.662, 0.9855, 0.1193], ["O", 0.3785, 0.312, 0.7709], ["O", 0.7925, 0.4989, 0.7401], ["Zr", 0.0701, 0.8599, 0.814], ["O", 0.0412, 0.6051, 0.3515], ["O", 0.8515, 0.1687, 0.3603], ["O", 0.0032, 0.4476, 0.5781], ["O", 0.676, 0.9018, 0.8092], ["Mg", 0.1852, 0.9463, 0.6656], ["Mg", 0.9276, 0.2689, 0.8446], ["O", 0.2885, 0.5084, 0.5511], ["Zr", 0.8029, 0.2354, 0.603], ["O", 0.9371, 0.8118, 0.4326], ["O", 0.9227, 0.8465, 0.7659], ["O", 0.0878, 0.0071, 0.6092], ["Zr", 0.3468, 0.7011, 0.5197], ["O", 0.6248, 0.061, 0.6273], ["Mg", 0.6531, 0.7602, 0.5792], ["Mg", 0.3163, 0.3219, 0.6913], ["O", 0.2411, 0.9194, 0.4052], ["O", 0.6397, 0.6612, 0.7329], ["O", 0.3847, 0.2485, 0.3489], ["Mg", 0.7896, 0.3106, 0.7456], ["O", 0.6987, 0.4722, 0.3238], ["O", 0.1471, 0.4014, 0.3538], ["Zr", 0.2595, 0.1094, 0.56], ["Zr", 0.8675, 0.9172, 0.384], ["O", 0.5523, 0.8452, 0.5377], ["O", 0.8399, 0.9433, 0.6822], ["Zr", 0.5767, 0.3092, 0.3772], ["Mg", 0.0005, 0.6322, 0.7247], ["Mg", 0.4378, 0.9897, 0.434], ["Mg", 0.0663, 0.2336, 0.4139], ["O", 0.6854, 0.8709, 0.3394], ["Mg", 0.6155, 0.2894, 0.5176], ["Mg", 0.6655, 0.6327, 0.2998], ["Mg", 0.3247, 0.3898, 0.3558], ["O", 0.2154, 0.9098, 0.7399], ["O", 0.4559, 0.8314, 0.7254], ["O", 0.9986, 0.363, 0.4495], ["Mg", 0.6674, 0.0362, 0.3231], ["Zr", 0.6113, 0.0439, 0.7953], ["Mg", 0.2184, 0.7909, 0.3451], ["Mg", 0.2243, 0.0619, 0.3625], ["O", 0.8515, 0.7567, 0.335], ["O", 0.2032, 0.0664, 0.8207], ["O", 0.754, 0.6689, 0.6204], ["Zr", 0.364, 0.4191, 0.5001], ["Zr", 0.7644, 0.6568, 0.4832], ["O", 0.3419, 0.8925, 0.5031], ["Zr", 0.0865, 0.384, 0.7054], ["O", 0.5697, 0.5529, 0.8242], ["O", 0.5683, 0.1932, 0.7373], ["Zr", 0.5988, 0.4742, 0.7491], ["O", 0.8864, 0.0709, 0.4567], ["O", 0.8275, 0.8469, 0.5344], ["O", 0.0111, 0.7505, 0.6609], ["Mg", 0.4566, 0.0873, 0.2774], ["Zr", 0.3665, 0.6765, 0.6715], ["O", 0.6866, 0.7702, 0.4371], ["O", 0.9835, 0.8051, 0.8833], ["O", 0.4893, 0.5737, 0.3399], ["O", 0.7587, 0.4923, 0.53], ["O", 0.3021, 0.7395, 0.601], ["O", 0.1381, 0.9908, 0.503], ["Zr", 0.9497, 0.4762, 0.5041], ["Mg", 0.0063, 0.104, 0.6499], ["O", 0.8746, 0.3742, 0.2674], ["Mg", 0.7284, 0.4208, 0.2499], ["O", 0.7516, 0.0913, 0.735], ["O", 0.8018, 0.3686, 0.3902], ["O", 0.9312, 0.6103, 0.4539], ["O", 0.5207, 0.413, 0.6688], ["Mg", 0.1982, 0.5497, 0.4122], ["O", 0.9221, 0.1494, 0.5829], ["Mg", 0.0892, 0.6457, 0.6135], ["O", 0.3181, 0.143, 0.6869], ["Mg", 0.113, 0.3426, 0.5749], ["Zr", 0.8727, 0.0077, 0.7663], ["O", 0.3489, 0.6752, 0.8215], ["Zr", 0.5193, 0.731, 0.3861], ["O", 0.9747, 0.1268, 0.829], ["Mg", 0.5089, 0.1736, 0.6568], ["O", 0.563, 0.1987, 0.4482], ["O", 0.5747, 0.5785, 0.5344], ["Zr", 0.1233, 0.8112, 0.4746], ["O", 0.7404, 0.2233, 0.8266], ["O", 0.3956, 0.6093, 0.4558], ["Zr", 0.7702, 0.1881, 0.4342], ["Mg", 0.1349, 0.5485, 0.8245], ["O", 0.1381, 0.5921, 0.686], ["Mg", 0.9824, 0.054, 0.524], ["O", 0.1611, 0.6313, 0.4772], ["Zr", 0.9536, 0.3796, 0.3345], ["O", 0.1609, 0.3082, 0.6442], ["O", 0.1007, 0.692, 0.7977], ["O", 0.6662, 0.5101, 0.4249], ["O", 0.8904, 0.3198, 0.6738], ["Mg", 0.1692, 0.2173, 0.8019], ["Mg", 0.8218, 0.7567, 0.6933], ["Mg", 0.4595, 0.9389, 0.5811], ["O", 0.0327, 0.7149, 0.5475], ["O", 0.3595, 0.0336, 0.6047], ["O", 0.5614, 0.1323, 0.3453], ["Mg", 0.9463, 0.8019, 0.5912], ["O", 0.3439, 0.738, 0.3755], ["O", 0.0847, 0.4184, 0.8809], ["O", 0.0663, 0.1819, 0.7313], ["O", 0.7159, 0.5903, 0.2314], ["Zr", 0.3601, 0.1119, 0.7641], ["O", 0.0066, 0.3934, 0.7773], ["Zr", 0.8617, 0.6037, 0.376], ["O", 0.2493, 0.9537, 0.2969], ["O", 0.4465, 0.3021, 0.5409], ["O", 0.058, 0.0753, 0.3696], ["Mg", 0.7024, 0.9151, 0.4858], ["O", 0.3099, 0.5005, 0.7152], ["Mg", 0.5416, 0.7035, 0.7914], ["Mg", 0.6548, 0.9399, 0.6783], ["O", 0.652, 0.3056, 0.6037], ["O", 0.4122, 0.9848, 0.8133], ["O", 0.2747, 0.3352, 0.4319], ["O", 0.5369, 0.9691, 0.2628], ["Zr", 0.6223, 0.4755, 0.5974], ["O", 0.1804, 0.2382, 0.5323], ["O", 0.5509, 0.7566, 0.6403], ["O", 0.7793, 0.2569, 0.5151], ["O", 0.6129, 0.9804, 0.4306], ["Mg", 0.3032, 0.8079, 0.7739], ["O", 0.5424, 0.2575, 0.236], ["H", 0.5382, 0.9219, 0.231], ["H", 0.1851, 0.9313, 0.2676], ["H", 0.7427, 0.6471, 0.2], ["H", 0.5007, 0.2634, 0.2032], ["H", 0.3731, 0.7136, 0.857], ["H", 0.1111, 0.4313, 0.9178], ["H", 0.5141, 0.4878, 0.8515], ["H", 0.9272, 0.7992, 0.9134]]}, "structure_after_r2scan": {"lattice_angstrom": [[11.0, 0.0, 0.0], [-5.5, 9.526, 0.0], [0.0, 0.0, 25.09]], "sites_fractional": [["Mo", 0.1837, 0.6262, 0.0606], ["S", 0.8509, 0.2917, 0.9976], ["S", 0.8496, 0.292, 0.1224], ["Mo", 0.3505, 0.9592, 0.0596], ["S", 0.0181, 0.6263, 0.9975], ["S", 0.0164, 0.6254, 0.1225], ["Mo", 0.1835, 0.1255, 0.0602], ["S", 0.8498, 0.7923, 0.9984], ["S", 0.8511, 0.793, 0.1221], ["Mo", 0.3516, 0.4592, 0.0609], ["S", 0.0171, 0.1259, 0.9979], ["S", 0.017, 0.1255, 0.1227], ["Mo", 0.5171, 0.7921, 0.0601], ["S", 0.1853, 0.4594, 0.9997], ["S", 0.1837, 0.4591, 0.123], ["Mo", 0.5171, 0.2912, 0.0597], ["S", 0.1833, 0.9592, 0.9976], ["S", 0.1842, 0.9588, 0.1223], ["Mo", 0.6835, 0.6251, 0.0603], ["S", 0.3502, 0.2925, 0.998], ["S", 0.3513, 0.2916, 0.1225], ["Mo", 0.8504, 0.9596, 0.0602], ["S", 0.517, 0.6251, 0.9981], ["S", 0.5179, 0.6264, 0.1228], ["Mo", 0.6834, 0.1256, 0.0597], ["S", 0.3502, 0.7917, 0.9977], ["S", 0.3509, 0.7933, 0.1224], ["Mo", 0.8513, 0.4589, 0.0595], ["S", 0.517, 0.1253, 0.9971], ["S", 0.5169, 0.1247, 0.1219], ["Mo", 0.0175, 0.7923, 0.0599], ["S", 0.684, 0.4589, 0.9975], ["S", 0.6842, 0.4569, 0.1214], ["Mo", 0.0167, 0.2918, 0.0606], ["S", 0.6836, 0.9586, 0.9977], ["S", 0.6834, 0.9594, 0.1223], ["O", 0.3751, 0.3163, 0.7707], ["O", 0.7843, 0.4991, 0.7394], ["Zr", 0.0654, 0.8645, 0.8136], ["O", 0.0379, 0.6138, 0.3516], ["O", 0.8487, 0.1792, 0.3585], ["O", 0.9984, 0.455, 0.5772], ["O", 0.6692, 0.9042, 0.8084], ["Mg", 0.1774, 0.9512, 0.6656], ["Mg", 0.9188, 0.2719, 0.8448], ["O", 0.2854, 0.5154, 0.5506], ["Zr", 0.7978, 0.2416, 0.6022], ["O", 0.9307, 0.8165, 0.4307], ["O", 0.9168, 0.8518, 0.7675], ["O", 0.0828, 0.0134, 0.609], ["Zr", 0.3403, 0.7073, 0.519], ["O", 0.6216, 0.0666, 0.6266], ["Mg", 0.6457, 0.765, 0.5778], ["Mg", 0.3098, 0.3259, 0.6909], ["O", 0.2347, 0.9288, 0.4042], ["O", 0.635, 0.6654, 0.7312], ["O", 0.3819, 0.259, 0.3466], ["Mg", 0.7823, 0.311, 0.7446], ["O", 0.6937, 0.4822, 0.3227], ["O", 0.1433, 0.4116, 0.3527], ["Zr", 0.2538, 0.1156, 0.5593], ["Zr", 0.8626, 0.9241, 0.3828], ["O", 0.5456, 0.8504, 0.5363], ["O", 0.8364, 0.9496, 0.6831], ["Zr", 0.5732, 0.3181, 0.3762], ["Mg", 0.9914, 0.6339, 0.7238], ["Mg", 0.4325, 0.9956, 0.4324], ["Mg", 0.0612, 0.2414, 0.4126], ["O", 0.6806, 0.8792, 0.3379], ["Mg", 0.6091, 0.2931, 0.5166], ["Mg", 0.6599, 0.6435, 0.3001], ["Mg", 0.3214, 0.4002, 0.3559], ["O", 0.2091, 0.914, 0.7399], ["O", 0.4509, 0.833, 0.7259], ["O", 0.9912, 0.3696, 0.4474], ["Mg", 0.6675, 0.0472, 0.321], ["Zr", 0.6026, 0.0453, 0.7952], ["Mg", 0.2127, 0.801, 0.3445], ["Mg", 0.2213, 0.0733, 0.3621], ["O", 0.8483, 0.765, 0.3331], ["O", 0.1988, 0.0707, 0.8206], ["O", 0.7474, 0.6744, 0.6191], ["Zr", 0.3589, 0.4253, 0.4991], ["Zr", 0.7597, 0.6638, 0.4824], ["O", 0.3352, 0.8986, 0.5018], ["Zr", 0.0823, 0.3906, 0.7059], ["O", 0.5598, 0.5573, 0.8228], ["O", 0.5611, 0.1931, 0.7372], ["Zr", 0.5918, 0.4782, 0.7476], ["O", 0.8823, 0.0781, 0.4549], ["O", 0.8218, 0.8533, 0.5331], ["O", 0.0034, 0.7555, 0.6609], ["Mg", 0.4562, 0.0995, 0.2758], ["Zr", 0.3617, 0.6813, 0.6705], ["O", 0.6823, 0.7783, 0.4361], ["O", 0.9883, 0.8034, 0.8866], ["O", 0.4836, 0.5846, 0.3399], ["O", 0.7532, 0.4972, 0.5286], ["O", 0.2966, 0.7455, 0.6004], ["O", 0.1304, 0.9959, 0.5027], ["Zr", 0.943, 0.4825, 0.5036], ["Mg", 0.0003, 0.1105, 0.6492], ["O", 0.8717, 0.3869, 0.2656], ["Mg", 0.7223, 0.4297, 0.2499], ["O", 0.7475, 0.0975, 0.7355], ["O", 0.7975, 0.3781, 0.3882], ["O", 0.9254, 0.6163, 0.4529], ["O", 0.5144, 0.414, 0.6675], ["Mg", 0.1921, 0.5607, 0.4108], ["O", 0.9169, 0.1554, 0.582], ["Mg", 0.0837, 0.6522, 0.6129], ["O", 0.3102, 0.1465, 0.6874], ["Mg", 0.1087, 0.3501, 0.5743], ["Zr", 0.8668, 0.0137, 0.7666], ["O", 0.336, 0.6742, 0.8212], ["Zr", 0.515, 0.7421, 0.3864], ["O", 0.9712, 0.133, 0.8297], ["Mg", 0.5025, 0.1833, 0.6564], ["O", 0.5591, 0.2067, 0.4465], ["O", 0.57, 0.5848, 0.5327], ["Zr", 0.1179, 0.818, 0.4738], ["O", 0.7292, 0.2204, 0.829], ["O", 0.3875, 0.6153, 0.4542], ["Zr", 0.7657, 0.1962, 0.4327], ["Mg", 0.1215, 0.5531, 0.8261], ["O", 0.1338, 0.5986, 0.6863], ["Mg", 0.9777, 0.0617, 0.5227], ["O", 0.1543, 0.6373, 0.4768], ["Zr", 0.95, 0.389, 0.3332], ["O", 0.154, 0.3154, 0.6442], ["O", 0.0906, 0.6952, 0.7964], ["O", 0.6603, 0.5171, 0.4236], ["O", 0.8868, 0.3246, 0.6733], ["Mg", 0.1645, 0.2206, 0.8008], ["Mg", 0.8165, 0.762, 0.6924], ["Mg", 0.455, 0.9461, 0.5806], ["O", 0.0255, 0.7213, 0.5466], ["O", 0.3563, 0.0424, 0.6039], ["O", 0.5585, 0.1404, 0.3439], ["Mg", 0.9403, 0.8089, 0.5904], ["O", 0.3412, 0.7525, 0.3752], ["O", 0.0556, 0.43, 0.8857], ["O", 0.0617, 0.1889, 0.7316], ["O", 0.6962, 0.5921, 0.23], ["Zr", 0.3546, 0.1152, 0.764], ["O", 1.0, 0.3965, 0.7783], ["Zr", 0.8572, 0.6121, 0.3756], ["O", 0.2495, 0.9638, 0.2951], ["O", 0.4419, 0.3086, 0.5402], ["O", 0.0522, 0.0825, 0.3681], ["Mg", 0.6981, 0.9228, 0.4851], ["O", 0.3065, 0.5066, 0.7152], ["Mg", 0.5314, 0.7068, 0.7883], ["Mg", 0.6513, 0.9466, 0.6778], ["O", 0.6484, 0.3121, 0.603], ["O", 0.4035, 0.9845, 0.8136], ["O", 0.2691, 0.3383, 0.4311], ["O", 0.5545, 0.0004, 0.2561], ["Zr", 0.6172, 0.4806, 0.5956], ["O", 0.1762, 0.2455, 0.5319], ["O", 0.5462, 0.7635, 0.6394], ["O", 0.7739, 0.2618, 0.514], ["O", 0.6086, 0.9872, 0.4292], ["Mg", 0.2949, 0.8091, 0.7727], ["O", 0.5339, 0.2691, 0.2332], ["H", 0.5599, 0.9555, 0.2244], ["H", 0.1847, 0.9423, 0.266], ["H", 0.7293, 0.6532, 0.1997], ["H", 0.4761, 0.3079, 0.2225], ["H", 0.3647, 0.7167, 0.856], ["H", 0.0958, 0.4379, 0.9202], ["H", 0.4957, 0.4861, 0.8468], ["H", 0.8996, 0.7818, 0.9018]]}, "definitions": "The barrier for holes is the channel's valence edge less the insulator's, and that for electrons is the insulator's conduction edge less the channel's. By our own rule, the glass's valence edge passes over one filled level for every 20 anions, which in oxides usually puts it 0.2 to 0.7 eV under the highest, and with nitrogen can put it further. Its conduction edge passes over up to as many empty levels that are spread over fewer than ten atoms.", "run_times": ["r²SCAN and HSE06 on the channel in our DFT code, 2 runs (3 to 12 atoms): 8 to 30 s each on 16 vCPUs (AMD EPYC, Intel Xeon).", "melt, quench and vibrations of the glass with PET-MAD, 6 runs (113 atoms): 1,947 to 2,046 s each on 4 vCPUs (AMD EPYC).", "r²SCAN relaxation of the glass in our DFT code, 6 runs (113 atoms): 136 to 338 s each on 16 vCPUs (AMD EPYC, Intel Xeon).", "levels of the glass in our DFT code, once with HSE06 and twice with dielectric-dependent PBE0, 6 runs (113 atoms): 216 to 600 s each on 16 vCPUs (AMD EPYC, Intel Xeon).", "melt and quench of the film with PET-MAD, 16 runs (137 atoms): 1,889 to 3,010 s each on 4 vCPUs (AMD EPYC).", "relaxation of the sheet on the film with PET-MAD and D3, 16 runs (173 atoms): 485 to 681 s each on 4 vCPUs (AMD EPYC).", "r²SCAN+rVV10 relaxation of the stack in our DFT code, 16 runs (173 atoms): 61 to 144 s each on 16 vCPUs (AMD EPYC, Intel Xeon)."]}